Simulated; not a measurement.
{"formula": "C6H4Cl4GaNSTe", "space_group": "P-1", "property": "band gap", "method": {"name": "HSE06, without phonons or spin–orbit coupling, but for the values that name the coupling", "program": "dft", "known_error": ""}, "notes": ["HSE06's band edges were sought on its k-mesh, at points where the ground state's bands lie at or near their edges, and where its own levels pointed to a narrower gap. So a place that symmetry doesn't fix is usually taken from those bands, and is only rough.", "The change that spin–orbit coupling makes to the gap is from HSE06 made self-consistent with it.", "Coordinates of k are in the reciprocal axes of the conventional cell."], "structure": {"cell": {"a": 7.654, "b": 9.583, "c": 9.463, "alpha": 116.1, "beta": 97.47, "gamma": 94.62}, "sites": [["N", "2i", 0.0652, 0.1291, 0.1265], ["H", "2i", 0.0211, 0.6, 0.8453], ["H", "2i", 0.0921, 0.6553, 0.389], ["H", "2i", 0.2994, 0.6724, 0.6215], ["H", "2i", 0.3929, 0.4351, 0.6274], ["Ga", "2i", 0.3818, 0.2089, 0.8525], ["C", "2i", 0.0691, 0.4074, 0.2566], ["C", "2i", 0.1226, 0.2674, 0.2536], ["C", "2i", 0.1328, 0.5488, 0.387], ["C", "2i", 0.242, 0.2791, 0.3915], ["C", "2i", 0.2505, 0.5584, 0.5202], ["C", "2i", 0.3037, 0.4264, 0.5241], ["Te", "2i", 0.1431, 0.937, 0.1207], ["S", "2i", 0.3079, 0.1116, 0.386], ["Cl", "2i", 0.1829, 0.3634, 0.873], ["Cl", "2i", 0.25, 0.9688, 0.691], ["Cl", "2i", 0.3938, 0.7338, 0.2454], ["Cl", "2i", 0.4971, 0.2301, 0.0858]], "relaxed_in": "r²SCAN+rVV10", "starting_structure": "a measured one from the Crystallography Open Database"}, "values": {"band_gap_eV": 1.58, "gap_type": "indirect", "valence_top_at": "zone-boundary point k = (0.5, 0.5, −0.5)", "conduction_bottom_at": "zone-boundary point k = (0, 0.5, 0)", "least_direct_gap_eV": 1.79, "least_direct_gap_at": "near k = (0.47, 0.06, 0.07)", "band_gap_with_spin_orbit_eV": 1.57, "least_direct_gap_with_spin_orbit_eV": 1.78}, "ground_state": {"method": "r²SCAN+rVV10", "program": "dft", "energy_above_hull_meV_per_atom": 239, "band_gap_eV": 1.1, "band_gap_with_spin_orbit_eV": 1.09, "magnetic_order": "none"}, "run_times": {"this_property": ["HSE06 single point with band energies (36 atoms, 18 k-points, bands at 7 k-points): 33 s on 32 vCPUs (Intel Xeon).", "HSE06 single point with band energies (36 atoms, 8 k-points, bands at 3 k-points): 18 s on 16 vCPUs (AMD EPYC).", "HSE06+SOC single point with band energies (36 atoms, 8 k-points, bands at 3 k-points): 3.5 min on 32 vCPUs (Intel Xeon).", "Together these used 2.2 vCPU-hours."]}}